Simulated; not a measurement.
{"formula": "LaSnOSe2", "space_group": "P4/nmm", "property": "electric field gradients and quadrupole couplings", "method": {"name": "r²SCAN+rVV10", "program": "dft", "known_error": "In our tests on 74 crystals, 83 quadrupole couplings of various elements lay typically 10% from the measured ones, and within 25% four times in five, though small ones can be far off."}, "notes": ["The gradients are for atoms at rest. Vzz is the tensor's principal value of largest size. A coupling is the size of eQVzz/h, for the isotope's tabulated quadrupole moment Q (Stone, IAEA, INDC(NDS)-0833, 2021). A site's number counts its element's sites in the structure's order.", "Spin–orbit coupling is left out, which can move the gradients at and beside Sn. In our tests it moved some heavy elements' by next to nothing, and Bi's in Bi₂Se₃ by over half."], "caution": "Some of these results are doubtful; see the notes after them.", "structure": {"origin_choice": 2, "cell": {"a": 4.018, "c": 14.625}, "sites": [["La", "2c", 0.25, 0.25, 0.0859], ["Sn", "2c", 0.25, 0.25, 0.6323], ["O", "2a", 0.75, 0.25, 0], ["Se", "2c", 0.25, 0.25, 0.4012], ["Se", "2c", 0.25, 0.25, 0.8058]], "relaxed_in": "r²SCAN+rVV10", "starting_structure": "a calculated one from the Alexandria database"}, "values": {"sites": {"La": {"Vzz_1e21_V_per_m2": 8.25, "asymmetry": 0.0, "Vzz_axis": "along c", "isotope": "139La", "quadrupole_coupling_size_MHz": 41.1, "highest_NQR_line_MHz": 8.8}, "Sn": {"Vzz_1e21_V_per_m2": -15.0, "asymmetry": 0.0}, "O": {"Vzz_1e21_V_per_m2": 1.24, "asymmetry": 0.0, "isotope": "17O", "quadrupole_coupling_size_MHz": 0.765, "highest_NQR_line_MHz": 0.23}, "Se1": {"Vzz_1e21_V_per_m2": -32.3, "asymmetry": 0.0}, "Se2": {"Vzz_1e21_V_per_m2": 27.0, "asymmetry": 0.0}}}, "ground_state": {"method": "r²SCAN+rVV10", "program": "dft", "energy_above_hull_meV_per_atom": 36, "magnetic_order": "none"}, "notes_on_the_results": {"notes": ["At Sn, O, Se1 and Se2, a coarser mesh of k-points may change the gradient by up to a quarter, or by 0.04 × 10²¹ V/m² where it is small."]}, "run_times": {"this_property": ["r²SCAN+rVV10 single point with electric field gradients, 2 runs (10 atoms): 13 s (726 k-points) and 20 s (1,600 k-points) on 16 vCPUs (AMD EPYC)."]}}